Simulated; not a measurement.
{"formula": "NaNpTaO6", "space_group": "P-31c", "property": "refractive index and optical absorption", "method": {"name": "r²SCAN by independent particles, moved to HSE06's gap, without excitons, local fields, phonons or spin–orbit coupling", "program": "dft", "known_error": "We have no test on magnets, and in our tests on 54 other crystals with direct gaps over 1.2 eV, it missed the refractive index measured below the gap by 3% on average."}, "notes": ["In a magnet one shift for all transitions is crude, and those within an ion's own shell, which colour many such crystals, are missing. With Np, spin–orbit coupling could lower the edge by anything from almost nothing to about 1.2 eV, and no value from this spectrum is corrected for that. If p, d or f levels of Np form a band edge, spin–orbit coupling mixes them, which can brighten a weak or forbidden transition, though not one that parity forbids, and can shrink the spread between polarisations. r²SCAN misplaces the f levels of Np, so the transitions from or to them are unreliable.", "Spin–orbit coupling, which is left out, splits a partly filled f shell, and may change the gap and this spectrum markedly.", "The onsets share the error of HSE06's gap. We have no test on such magnets, and in our tests on four magnetic dioxides of actinides HSE06 missed the measured gap by 0.3 eV on average.", "The remaining notes are on the crystal's structure and ground state.", "A partly filled 5f shell has several states in r²SCAN, and a calculation can end in one that is up to 0.1 eV per atom above the lowest, with another gap and another ranking of the magnetic orders.", "The ground state's moments on neptunium are the spins alone, without the orbital moments that spin–orbit coupling brings. The real moments on neptunium, and their order, may be quite different, or they may vanish.", "r²SCAN puts the filled 5f levels of neptunium too high and the empty ones too low, so the real gap may be much wider than r²SCAN's, as it was by 1.5 to 2 eV in our tests of three dioxides.", "With spin–orbit coupling a gap in r²SCAN is usually too narrow, so it needn't be nearer the real one than the gap without.", "r²SCAN can choose the wrong magnetic order, or give one to a crystal that really has none."], "caution": "The crystal's structure or ground state is in some doubt; see the notes after the results.", "values": {"refractive_index_at_long_wavelengths": 2.02, "electronic_permittivity": 4.09, "refractive_index_at_589_nm": 2.08, "refractive_index_at_589_nm_by_polarisation": {"across c": 2.18, "along c": 1.86}, "birefringence_at_long_wavelengths": 0.285, "birefringence_at_589_nm": 0.317, "abbe_number": 26, "onset_of_direct_absorption_at_1_per_μm_eV": 4.42, "onset_above_band_gap_eV": 0.85, "onset_of_direct_absorption_at_10_per_μm_eV": 4.81, "direct_absorption_at_589_nm_per_μm": 0, "efficiency_of_an_ideal_solar_cell_0.5_μm_thick_by_direct_absorption_percent": 0.1}, "structure": {"cell": {"a": 5.49, "c": 9.861}, "sites": [["Na", "2b", 0, 0, 0], ["Np", "2c", "1/3", "2/3", 0.25], ["Ta", "2d", "2/3", "1/3", 0.25], ["O", "12i", 0.0098, 0.378, 0.6428]], "relaxed_in": "r²SCAN", "starting_structure": "a calculated one from the Alexandria database"}, "ground_state": {"method": "r²SCAN", "program": "dft", "energy_above_hull_meV_per_atom": 81, "magnetic_order": "ferromagnetic", "kind_of_order_is_decided_in_this_method": false}, "notes_on_the_results": {"notes": ["Every transition is moved up by 1.83 eV, which makes the least direct gap 3.78 eV, as in HSE06. The band gap in HSE06 is 3.57 eV, and without phonons nothing is absorbed between the two.", "The transition across r²SCAN's least direct gap, at M, is forbidden or nearly so: its Kane energy 2|p|²/m is under 0.01 eV. The first transition at that point whose mean Kane energy is 1 eV or more lies 1.38 eV higher.", "Direct absorption that is under 1 per μm, but can still matter in a thick piece, begins at the least direct gap of 3.78 eV.", "Some polarisation reaches 1 per μm at 3.83 eV, and each has done so by 4.40 eV. But they don't all reach it at once until 4.80 eV. By axis, it is first reached at 4.39 eV across c and 3.83 eV along c.", "Up to 11 eV, the mean ε₂, smoothed by 0.1 eV, has 5 peaks, of which the lowest in energy and the most prominent are 4.0 at 5.2 eV, 4.6 at 5.8 eV, 4.5 at 6.3 eV and 5.6 at 7.9 eV.", "The remaining notes are on the crystal's structure and ground state.", "The magnetic order is undecided, since the lowest states are too close to rank with confidence."]}, "run_times": {"this_property": ["HSE06 single point with band energies, 2 runs (18 atoms, 48 k-points, bands at 3 k-points, spin-polarised): 2.4 to 2.9 min each on 16 vCPUs (Intel Xeon).", "PBEsol+U single point, 2 runs (18 atoms, 12 k-points, spin-polarised): 10 to 13 s each on 4 vCPUs (Intel Xeon).", "PBEsol+U search for the lowest filling of the orbitals (18 atoms, 12 k-points, spin-polarised, light settings): 2.0 min on 4 vCPUs (Intel Xeon).", "r²SCAN single point with independent-particle optics, 2 runs (18 atoms, 192 k-points, spin-polarised): 32 s (1 k-point for the optics, 61 empty bands) and 7.2 min (89 empty bands, k·p interpolation between the k-points) on 16 vCPUs (Intel Xeon).", "Together these used 3.6 vCPU-hours."]}}